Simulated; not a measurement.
{"formula": "MgTiO3", "space_group": "R-3", "property": "point defect", "of": {"defect": "Pm on Mg's site"}, "method": {"name": "r²SCAN supercell at one k-point, searched from several starting structures in PBEsol, corrected for its size, and set against HSE06's band edges, with the 4f electrons of Pm held in the core, as many as Pm³⁺ has", "program": "VASP 6.6.1, with our DFT code for the band edges and the permittivity, and pydefect 0.10.1 for the correction", "known_error": "This sort of defect wasn't checked systematically, but donors' levels deeper than 0.1 eV were 0.4 eV from measured ones on average, and anion vacancies' 0.6 eV; any level at which the 4f shell of Pm gains or loses an electron is missing, and so is any charge that needs one; formation energies were 0.5 eV off for Schottky and Frenkel pairs, nearly all in halides, and a like calculation of neutral oxygen vacancies was 0.8 eV off."}, "notes": ["Charges from +1 to −1 were calculated, in a supercell of 80 atoms whose images lie 10.1 Å apart. There, at one mean-value k-point, away from Γ, VASP relaxed eight defect structures with PBEsol, and then, with r²SCAN, the best at each charge that the defect held. A relaxation stops, often at its first step in the second functional, once it is predicted to gain under 4 meV more in the first or 8 meV in the second, and that gain is counted. One that runs out of steps may have up to 50 meV left. The size correction (after Kumagai and Oba) uses a static permittivity of 12 to 21 by axis.", "The 4f electrons of Pm are held in the core, so any band edge, level or trapping that they would bring is left out.", "Only the nearest neighbours are listed, so longer bonds may be left out. In such a compound of Ti, HSE06's gap may be too wide as well as too narrow, and the levels' depths err with it. The edges' error also passes into the formation energies of charged states, and of those with a shallow or localised carrier.", "The remaining notes are on the crystal's structure and ground state.", "In a wide-gap oxide of Ti, V, Nb, Ta, Mo or W, the gap in r²SCAN is typically 0 to 15% below the measured edge of absorption, by our tests."], "caution": "Some of these results are doubtful; see the notes after them.", "structure": {"cell": {"a": 5.054, "c": 13.879}, "sites": [["Mg", "6c", 0, 0, 0.1454], ["Ti", "6c", 0, 0, 0.356], ["O", "18f", 0.0177, 0.3717, 0.92]], "relaxed_in": "r²SCAN", "starting_structure": "a measured one from the Crystallography Open Database"}, "values": {"host_band_gap_eV": 5.31, "stable_charges": [1, 0], "further_charges_may_be_stable": true, "transition_levels": [{"charges": "+1/0", "above_valence_band_eV": 4.21, "below_conduction_band_eV": 1.1, "kind": "electron localised at the defect"}], "formation_energy_with_fermi_level_at_valence_band_top_eV": {"+1": -2.87, "0": 1.34}, "formation_energy_with_fermi_level_in_mid_gap_eV": -0.21, "growth_for_these_energies": {"favours_the_defect": "most", "chemical_potentials_from_elements_at_0_K_eV": {"Pm": -2.67, "Mg": -1.3}, "in_equilibrium_with": ["solid MgO from the Materials Project", "solid TiO from the Materials Project", "solid Pm₃Ti₄O₁₂ (structure by analogy)"]}, "unpaired_electrons_outside_4f_shells": {"+1": 0, "0": 1}, "capture_of_a_carrier": {"charge_before": 0, "captures": "hole", "zero_phonon_line_eV": 4.21, "relaxation_energy_eV": 0.98, "mean_phonon_energy_meV": 72, "huang_rhys_factor": 13.6, "classical_barrier_to_nonradiative_capture_eV": 2.64, "emission_peak_if_radiative_eV": 3.22, "emission_width_at_300_K_eV": 0.67}}, "ground_state": {"method": "r²SCAN", "program": "our DFT code", "energy_above_hull_meV_per_atom": 0, "magnetic_order": "none"}, "notes_on_the_results": {"notes": ["Aligned by the mean electrostatic potential, HSE06's valence-band top lies 0.72 eV below r²SCAN's, and its conduction-band bottom 0.56 eV above r²SCAN's, whose gap is 4.03 eV with the supercell's settings. Unless it is said below, a deep level stays put while those edges move, so its depth changes by that edge's shift.", "At the level (+1/0) the electron is localised on a pair of Ti that were 2.89 Å apart. Its energy is taken from the orbital that it fills, in the distorted cell with that orbital empty, since r²SCAN would spread it out, and moves with the conduction-band bottom from r²SCAN to HSE06. It isn't known whether the defect can turn negative, since no starting structure put a second electron into the first one's distortion.", "At a charge of +1, it has 6 O at 2.21 to 2.41 Å, where Mg had 6 O at 2.05 to 2.15 Å, and lies 0.3 Å off the site. At a charge of 0 the defect has the localised electron. It is shared by two Ti, which close from 2.89 to 2.71 Å and hold 44% and 39% of its orbital.", "At a charge of 0 the defect can capture a hole from the valence-band top, which frees 4.21 eV. The atoms then move, by 1.5 amu^½ Å in mass-weighted distance, and give 0.98 eV to phonons, so the emission peaks at 3.22 eV. Of that relaxation, 0.37 eV is the correction for the cell's size, mostly for the ions' polarisation beyond it. The motion and its forces are only those within the cell. By the forces that set off that motion, the phonons' mean energy is 72 meV, and so the Huang–Rhys factor is 14. That makes the band 0.63 eV wide at half its height in the cold, and 0.67 eV at 300 K. The two states' parabolas cross 2.6 eV up, which is the classical barrier to capture without light. Any error in HSE06's gap passes into these energies. Stiff modes rule the phonons' mean energy, so the Huang–Rhys factor is a lower bound. This isn't the light of a transition within Pm's own d or f shells, which wasn't calculated. The hole is taken from its band's edge, though by this method it first traps itself in this crystal, by 0.70 eV, which would lower the zero-phonon line by as much. In our tests in GaN, this method's emission peaks were 0.15 to 0.9 eV too low.", "By this method an electron also traps itself in the perfect crystal, by 0.71 eV, so no more than the rest of its depth binds it to the defect.", "O₂ is taken as no richer than at 1000 K and 1 bar, and all else is at 0 K. With the Fermi level less than 2.87 eV above the valence-band top its energy is below zero, so it would form until it had pushed the Fermi level back."]}, "run_times": {"this_property": ["Our DFT code, r²SCAN single point (10 atoms, 98 k-points): 4 s on 4 vCPUs (AMD EPYC).", "Our DFT code, HSE06 single point with band energies (10 atoms, 4×4×4 k-mesh, bands at 4 k-points): 26 s on 16 vCPUs (AMD EPYC).", "Our DFT code, r²SCAN single point with band energies (10 atoms, 6×6×6 k-mesh, bands at 4 k-points): 7 s on 4 vCPUs (AMD EPYC).", "Our DFT code, r²SCAN DFPT Γ-point phonons, permittivity and Born charges with their ground state (10 atoms, 98 k-points, 98-point k-mesh for the density and further k-points of its own for the field's response): 7 s on 16 vCPUs (AMD EPYC).", "pydefect, finite-size charge corrections, 12 runs: 2 to 4 s each on 4 vCPUs, summing to 28 s.", "Its runs, timed or not, include those on the perfect crystal, and any on an element, but not those behind its hull of competing phases."]}}